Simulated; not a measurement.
{"material": "amorphous Ta₈₂Zr₁₈ oxide", "nominal_atomic_percent": {"O": 70.67, "Ta": 24.05, "Zr": 5.28}, "how_its_cells_were_made": "The learned potential PET-MAD-S 1.6 cooled 6 melts of about 100 atoms (starting temperature 4200 to 4500 K) at 92 to 99 K/ps, with its pressure corrected to DFT's, to 45% of their starting temperature, and then to 300 K in a few ps. VASP, in r²SCAN+rVV10 without spin, then relaxed each glass's atoms and volume at 0 K. Springs kept the hot anions from pairing. So fast a quench leaves more disorder than a real glass has, and the composition may really crystallise or unmix.", "cells": 6, "density": {"method": "The volume that VASP's r²SCAN+rVV10 gave after the learned potential's quench.", "known_error": "It was 4% from the measured density (root mean square) in 45 oxide glasses and dense films.", "g_per_cm3": 7.28}, "thermal_conductivity": {"method": "Calculated by the harmonic theory of Allen and Feldman, in r²SCAN+rVV10 without spin, by our plane-wave PAW DFT code. That relaxed each cell's atoms again at its volume, to 0.003 eV/Å, and found its force constants by perturbation theory, at 500 eV and Γ. They were interpolated to 4×4×4 wavevectors, with the long-ranged forces of the Born charges. A mode's diffusivity sums its couplings to the others by the heat flux, and we gave that sum's delta function a Gaussian's standard deviation of 1.1 to 1.2 meV, which is four spacings of the lower half of the modes. The modes have Bose–Einstein statistics, and the structure is frozen at every temperature. Anharmonicity, the long free paths of sound waves, any electrons' heat and a film's interfaces are left out.", "known_error": "It usually reads low, and it failed its check on films. For about 55 bulk oxide glasses at room temperature, it gave a median 0.8 of the measured value, and 0.65 to 1.1 for eight in ten. About a quarter of those were measured as diffusivities, which we multiplied by our own heat capacities. For 19 oxide and nitride films the median was 0.8 too, but that range was 0.5 to 1.6, and it predicted the changes between one laboratory's films no better than assuming none. In–Zn and In–Ga–Zn oxides read 0.45 to 0.75, and no oxide of Hf or Zr could be checked. Other temperatures are nearly unchecked, and the cold values can be much lower still, as Si₃N₄'s was at 100 K.", "numerical_tests": "In tests on three to fourteen oxide cells each, other k-points, a higher cutoff or HSE06 moved the value at 300 K by under 2%. Twice the atoms moved Al₂O₃'s by 2%, and SiO₂'s by −1 ± 8%. VASP's force constants, with our own sum, agreed within 3% in two cells.", "at_300_k_w_per_m_k": 0.717, "its_standard_error_over_the_cells": 0.01, "by_cell_at_300_k_w_per_m_k": {"1": 0.749, "2": 0.714, "3": 0.752, "4": 0.726, "5": 0.696, "6": 0.663}, "thermal_diffusivity_at_300_k_mm2_per_s": 0.318, "by_temperature_w_per_m_k": {"100 K": 0.371, "150 K": 0.501, "200 K": 0.595, "250 K": 0.665, "300 K": 0.717, "400 K": 0.785, "500 K": 0.825, "600 K": 0.85}}, "minimum_thermal_conductivity": {"method": "Cahill and Pohl's formula, for comparison, with the speeds of sound from Voigt's averages of VASP's r²SCAN+rVV10 elastic constants. For those a learned potential proposed how the ions follow a strain.", "known_error": "For about 75 oxides and nitrides, the value at 300 K was a median 1.0 times the measured one, and 0.7 to 1.6 for eight in ten. Such cells' Young's moduli average about a fifth under the measured ones, so the speeds are probably a tenth low.", "longitudinal_and_transverse_speeds_km_per_s": [4.22, 2.29], "at_300_k_w_per_m_k": 0.79, "at_high_temperature_w_per_m_k": 0.86}, "thermodynamics": {"method": "Our harmonic sums over the same r²SCAN+rVV10 modes of our DFT code, at constant volume.", "known_error": "They weren't checked against measurements. They leave out anharmonicity, expansion, the glass transition and the configurational entropy.", "heat_capacity_j_per_g_k": {"100 K": 0.133, "150 K": 0.196, "200 K": 0.245, "250 K": 0.281, "300 K": 0.309, "400 K": 0.346, "500 K": 0.368, "600 K": 0.381}, "vibrational_entropy_at_300_k_j_per_k_and_mole_of_atoms": 20.1, "zero_point_energy_mev_per_atom": 71.3}, "vibrations": {"method": "Our sums over the same harmonic r²SCAN+rVV10 modes and Allen–Feldman diffusivities of our DFT code, with the cells pooled. A participation ratio is 1 where all atoms share a mode's energy equally.", "known_error": "They weren't checked against measurements. In four cells of various glasses, VASP's wavenumbers agreed within about 5 cm⁻¹ (root mean square). So small a cell describes the lowest band poorly, and overstates a localised mode's participation ratio.", "columns": ["per cent of the modes", "their mean diffusivity in mm²/s", "per cent of the conductivity at 300 K", "their mean participation ratio at Γ", "per cent of the infrared intensity at Γ, by the Born charges of every cell"], "by_wavenumber_per_cm": {"0 to 100": [10.7, 0.521, 23.4, 0.25, 0.6], "100 to 200": [17.6, 0.344, 24.5, 0.35, 4.1], "200 to 300": [16.6, 0.299, 18.7, 0.39, 13.9], "300 to 400": [13.6, 0.277, 12.8, 0.36, 14.7], "400 to 500": [12.6, 0.214, 7.9, 0.28, 13.2], "500 to 600": [7.7, 0.206, 3.9, 0.18, 16.5], "600 to 700": [8.6, 0.247, 4.3, 0.22, 21.6], "700 to 800": [4.2, 0.243, 1.6, 0.2, 8.9], "800 to 900": [4.4, 0.37, 2.0, 0.24, 4.1], "900 to 1000": [3.8, 0.211, 0.8, 0.15, 2.2], "1000 to 1100": [0.3, 0.023, 0.0, 0.06, 0.1]}}, "dielectric_response": {"method": "Perturbation theory in r²SCAN+rVV10 by our DFT code, on a shifted 2×2×2 mesh, with the ions' part from the harmonic modes at Γ. One soft mode can dominate that part in a cell, so these are medians over every cell.", "known_error": "These weren't themselves checked against measurements. In 356 oxide cells both constants were a median 2% above those of a method in VASP, whose static constant erred by about 25% against measured oxides. That one was 1.6 to 1.8 times too high for five of nine films with much La or Zr, and only 0.4 to 0.6 of the four highest measured constants, those of Nb₂O₅, SrTa₂O₆, LaLuO₃ and a bismuth borate.", "electronic_dielectric_constant": 4.42, "static_dielectric_constant": 19.8, "mean_born_charges_e": {"O": -2.5, "Ta": 6.12, "Zr": 5.57}}, "run_times": ["r²SCAN+rVV10 relaxation, perturbation theory with a field and Allen–Feldman sums in our DFT code, 6 runs (99 to 102 atoms): 540 to 710 s each on 16 vCPUs (AMD EPYC)."]}